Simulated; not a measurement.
{"formula": "Sr4NiRe2O12", "space_group": "R-3m", "property": "magnetic ordering temperature, exchange couplings and magnons", "method": {"name": "r²SCAN+U (U = 2.4 eV on Ni) fit to collinear orders' energies, with a classical Monte Carlo", "program": "The DFT code and UppASD 6.0.2", "known_error": "On oxides and fluorides with a U it was mostly too low, and came within a quarter of the measured ordering temperature for 7 of 9 in our first test but only 1 of 11 in a second, where it gave 0.1 to 2 times the measured one, and it was far too high for a ferromagnetic iodide."}, "notes": ["These values belong to the calculated collinear order, which may well not be the real one, and another order would have others.", "The couplings are from the energies of collinear orders, with the relaxed crystal held. 6 runs were made, in cells of up to 38 atoms. The k-meshes have 24 to 25 points.", "The values leave out spin–orbit coupling.", "The remaining notes are on the crystal's structure and ground state.", "In our tests on oxides of divalent Mn or Ni, the gap in r²SCAN with a U was mostly too narrow, by up to 1.8 eV.", "With spin–orbit coupling a gap in r²SCAN+U is usually too narrow, so it needn't be nearer the real one than the gap without.", "r²SCAN+U can choose the wrong magnetic order, or give one to a crystal that really has none."], "caution": "Some of these results are doubtful; see the notes after them.", "structure": {"cell": {"a": 5.525, "c": 26.781}, "sites": [["Sr", "6c", 0, 0, 0.1319], ["Sr", "6c", 0, 0, 0.292], ["Ni", "3a", 0, 0, 0], ["Re", "6c", 0, 0, 0.4206], ["O", "18h", 0.1594, 0.8406, 0.6231], ["O", "18h", 0.1622, 0.8378, 0.4563]], "relaxed_in": "r²SCAN+U (U = 2.4 eV on Ni)", "starting_structure": "a calculated one from the Open Quantum Materials Database"}, "values": {"curie_temperature_K": null}, "ground_state": {"method": "r²SCAN+U", "program": "dft", "energy_above_hull_meV_per_atom": 0, "magnetic_order": "ferromagnetic", "kind_of_order_is_decided_in_this_method": false}, "notes_on_the_results": {"notes": ["The fit is too poor for any of the figures below to be given as a value. Such a misfit comes from couplings of more than two spins, from orbitals that are filled differently in different orders, or from longer couplings than could be fitted.", "They are fitted to E = −Σ J e·e over pairs of unit vectors, so a positive J favours parallel spins. There are 2 couplings, out to 9.5 Å, which take in those of longer bonds. Of the couplings, 1 is too small to tell from none, and taken as none. The fit misses the energies by 0.01 meV per spin, where those energies span 0.03 meV per spin. The spins are Ni 2.0 μB, by the orders' net moments.", "No coupling reaches 0.01 meV, so its spins are as good as free, and there are no values.", "The remaining notes are on the crystal's structure and ground state.", "The magnetic order is undecided, since the lowest states are too close to rank with confidence."]}, "run_times": {"this_property": ["r²SCAN+U single point, 4 runs (38 atoms, 24 k-points, spin-polarised): 16 to 23 s each on 16 vCPUs (AMD EPYC), summing to 74 s.", "r²SCAN+U single point, 2 runs (38 atoms, 25 k-points, spin-polarised): 13 to 17 s each on 4 vCPUs (AMD EPYC).", "Together these used 22 vCPU-minutes."]}}